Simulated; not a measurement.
{"formula": "Mg14ZnFeO16", "space_group": "Pmmm", "property": "phonon spectrum", "method": {"name": "harmonic phonons by finite displacements in r²SCAN+U", "program": "The DFT code for the forces and phonopy 4.13 for the interpolation, with our own scripts for the force constants and sums", "known_error": "In our tests of r²SCAN on magnetic insulators, mostly with a U, the highest optical frequency at Γ, without any longitudinal shift, was typically 1% from the measured one and at worst 35% (17 crystals), and the entropy, which lacks the spins' part, up to 22% too low (4)."}, "notes": ["The force constants are from frozen waves at 8 distinct wavevectors, on a superlattice that is at least 8 Å across.", "The LO–TO splitting is from Born charges and ε∞ found by perturbation theory with PBEsol+U, on the crystal as relaxed in PBEsol+U, with a U of 3.5 eV on Fe, so the longitudinal modes and the highest frequency are less sure than the rest.", "The optical frequencies at Γ are without the shift of the longitudinal modes.", "On a superlattice under 10 Å across the displacements may be off by 5% or more, since it has few of the long waves on which they rest.", "The sums over the modes are given whether or not the crystal survives to each temperature, and leave out anharmonicity, thermal expansion and the spins' part.", "But for a few atoms, the crystal's cell is nearly 16 copies of a smaller one.", "The smaller cell's bands and phonon branches are folded into this one's zone, so a gap may be direct, or a state or mode lie at Γ, only by that folding.", "An instability between the calculated wavevectors could be missed, as could a weak one to a uniform strain.", "The Debye temperature is that of a Debye spectrum with the same mean frequency, and can lie far from the usual one, which rests on the sound waves.", "The dispersion's lines are in the reciprocal axes of the conventional cell, and run from Γ up to the wave that doubles the primitive cell. A point with * is interpolated, which is least sure for the lowest branches, and can make a real mode imaginary. At ζ = 0 the longitudinal modes have their shift for that direction. On a superlattice under 10 Å across, a low mode with * can be off by half or more, as one was in our test of HfVGe. Only the lowest and the highest modes are listed, and … stands for the rest.", "Wavevectors q are in the reciprocal axes of the conventional cell.", "The remaining notes are on the crystal's structure and ground state.", "In our tests on oxides, the gap in r²SCAN with a U missed measured ones by 0.5 eV on average, and was about as often too wide as too narrow.", "r²SCAN+U can choose the wrong magnetic order, or give one to a crystal that really has none."], "caution": "The crystal's structure or ground state is in some doubt; see the notes after the results.", "values": {"has_imaginary_modes": false, "highest_frequency_cm-1": 691, "optical_frequencies_at_gamma_cm-1": [157, 159, 171, 172, 205, 206, 208, 211, 214, 218, 246, 255, 257, 257, 259, 261, 284, 284, 287, 289, 302, 308, 312, 316, 322, 324, 326, 326, 332, 334, 338, 342, 344, 360, 360, 361, 362, 368, 369, 370, 372, 372, 382, 385, 389, 391, 394, 399, 405, 407, 409, 409, 411, 411, 412, 414, 417, 417, 418, 421, 422, 427, 440, 442, 443, 443, 444, 448, 450, 450, 450, 452, 456, 463, 485, 492, 495, 496, 496, 497, 499, 499, 537, 541, 549, 562, 573, 577, 599, 601, 608, 625, 627], "highest_longitudinal_frequency_at_gamma_cm-1": 685, "frequencies_at_zone_boundary_cm-1": {"q = (0, 1/2, 0)": [101, 106, 113, 114, 158, 167, 175, 185, 193, 197, 206, 215, 234, 236, 248, 248, 255, 261, 264, 273, 278, 287, 298, 302, 303, 305, 308, 308, 313, 313, 326, 342, 342, 345, 348, 350, 354, 364, 372, 373, 373, 381, 383, 385, 389, 390, 391, 392, 392, 395, 398, 399, 402, 406, 407, 407, 408, 415, 418, 418, 424, 426, 426, 427, 430, 432, 435, 436, 436, 442, 445, 446, 450, 460, 462, 469, 482, 484, 484, 488, 514, 516, 522, 526, 528, 532, 534, 535, 553, 559, 604, 606, 622, 627, 670, 674], "q = (0, 0, 1/2)": [107, 107, 113, 114, 146, 167, 173, 174, 201, 211, 217, 225, 225, 235, 235, 244, 252, 260, 270, 274, 276, 292, 295, 297, 299, 309, 310, 314, 320, 320, 322, 332, 334, 346, 347, 358, 361, 366, 366, 368, 378, 379, 379, 384, 387, 388, 391, 395, 398, 399, 400, 402, 402, 403, 403, 406, 408, 411, 416, 420, 422, 423, 426, 426, 427, 428, 434, 435, 440, 444, 444, 451, 459, 460, 461, 462, 479, 480, 490, 490, 510, 512, 519, 528, 529, 532, 534, 538, 540, 570, 589, 618, 619, 631, 660, 691], "q = (0, 1/2, 1/2)": [127, 130, 134, 136, 140, 145, 167, 175, 191, 207, 220, 224, 225, 234, 245, 258, 261, 266, 281, 284, 284, 285, 285, 288, 289, 291, 292, 294, 302, 305, 311, 312, 348, 349, 355, 359, 364, 371, 371, 373, 376, 384, 391, 393, 395, 398, 398, 399, 400, 400, 400, 402, 402, 405, 407, 407, 409, 409, 412, 414, 416, 417, 418, 419, 420, 422, 428, 443, 446, 446, 448, 449, 450, 451, 458, 459, 474, 485, 491, 498, 514, 514, 524, 526, 530, 534, 535, 550, 554, 558, 562, 567, 663, 667, 668, 675], "q = (1/2, 0, 0)": [150, 167, 184, 195, 198, 206, 207, 209, 246, 259, 259, 261, 262, 263, 264, 267, 269, 269, 269, 270, 276, 283, 294, 295, 305, 307, 314, 318, 320, 323, 327, 332, 335, 336, 340, 340, 349, 354, 355, 355, 355, 356, 359, 360, 363, 364, 364, 365, 367, 369, 372, 379, 389, 389, 397, 397, 397, 402, 410, 413, 415, 417, 419, 422, 435, 438, 438, 439, 444, 447, 450, 452, 459, 468, 480, 482, 490, 496, 510, 510, 519, 545, 546, 558, 561, 565, 575, 576, 580, 580, 581, 588, 599, 606, 613, 629], "q = (1/2, 1/2, 1/2)": [151, 176, 186, 196, 197, 198, 221, 230, 234, 236, 244, 245, 247, 252, 254, 256, 270, 271, 272, 276, 277, 277, 292, 293, 300, 300, 306, 308, 310, 316, 322, 327, 342, 353, 357, 371, 374, 375, 378, 378, 380, 380, 381, 381, 381, 383, 384, 385, 386, 389, 389, 390, 390, 392, 393, 395, 398, 402, 403, 408, 410, 412, 415, 415, 417, 424, 425, 425, 425, 431, 440, 452, 456, 459, 461, 463, 466, 469, 470, 483, 517, 527, 539, 540, 544, 548, 553, 558, 590, 602, 618, 621, 625, 626, 626, 633], "q = (1/2, 0, 1/2)": [151, 173, 184, 198, 198, 211, 221, 222, 227, 250, 254, 258, 263, 264, 264, 266, 268, 268, 271, 276, 278, 279, 280, 285, 288, 292, 302, 302, 315, 322, 333, 338, 342, 344, 352, 354, 355, 355, 358, 358, 360, 364, 366, 370, 372, 372, 373, 373, 385, 387, 388, 395, 395, 396, 399, 400, 400, 404, 406, 407, 413, 414, 417, 418, 420, 421, 427, 438, 439, 442, 449, 461, 464, 470, 478, 480, 481, 482, 484, 491, 501, 516, 525, 539, 557, 571, 574, 585, 587, 593, 594, 594, 612, 619, 624, 633], "q = (1/2, 1/2, 0)": [152, 175, 184, 195, 196, 199, 224, 235, 242, 247, 251, 252, 258, 261, 263, 265, 267, 267, 269, 276, 277, 281, 287, 287, 295, 295, 296, 298, 321, 330, 330, 334, 336, 344, 351, 354, 355, 357, 358, 359, 359, 362, 364, 368, 376, 376, 379, 382, 384, 384, 387, 389, 394, 396, 398, 398, 399, 399, 402, 403, 409, 412, 414, 415, 416, 417, 422, 431, 448, 459, 463, 466, 468, 473, 474, 476, 480, 481, 484, 491, 501, 525, 526, 530, 559, 571, 574, 578, 579, 588, 599, 608, 612, 616, 625, 628]}, "dispersion_cm-1": {"(ζ, 0, 0)": {"ζ = 0": [0, 0, 0, 157, 160, 172, 172, 205, 206, 208, 211, 214, 218, 246, 255, 257, 258, "…", 601, 608, 625, 627, 680], "ζ = 1/4*": [108, 110, 159, 162, 174, 188, 198, 208, 211, 231, 237, 242, 246, 253, 255, "…", 602, 607, 621, 623, 665], "ζ = 1/2": [150, 167, 184, 195, 198, 206, 207, 209, 246, 259, 259, 261, 262, 263, 264, "…", 588, 599, 606, 613, 629]}, "(0, ζ, 0)": {"ζ = 0": [0, 0, 0, 157, 159, 171, 172, 205, 206, 208, 211, 214, 219, 246, 255, 257, 257, "…", 601, 607, 625, 627, 673], "ζ = 1/4*": [57, 58, 85, 145, 147, 175, 178, 184, 203, 209, 215, 223, 225, 242, 247, "…", 604, 613, 628, 651, 675], "ζ = 1/2": [101, 106, 113, 114, 158, 167, 175, 185, 193, 197, 206, 215, 234, 236, 248, 248, "…", 606, 622, 627, 670, 674]}, "(0, 0, ζ)": {"ζ = 0": [0, 0, 0, 159, 159, 171, 172, 205, 206, 210, 211, 214, 218, 246, 255, 257, 257, "…", 599, 608, 625, 627, 685], "ζ = 1/4*": [57, 58, 85, 151, 153, 161, 165, 202, 209, 210, 215, 217, 224, 235, 250, "…", 612, 614, 627, 647, 688], "ζ = 1/2": [107, 107, 113, 114, 146, 167, 173, 174, 201, 211, 217, 225, 225, 235, 235, "…", 618, 619, 631, 660, 691]}}, "density_of_states": {"bin_width_cm-1": 40, "percent_of_modes": [0, 0, 1, 2, 4, 5, 9, 10, 7, 16, 19, 8, 4, 6, 4, 3, 2, 0]}, "mean_frequency_cm-1": 383, "mean_frequency_by_element_cm-1": {"Mg": 345, "Zn": 190, "Fe": 228, "O": 438}, "debye_temperature_of_the_mean_frequency_K": 735, "widest_gap_cm-1": 0, "zero_point_energy_meV_per_atom": 71.3, "vibrational_free_energy_meV_per_atom": {"50 K": 71, "100 K": 71, "200 K": 66, "298 K": 54, "600 K": -16, "1000 K": -166}, "vibrational_entropy_J_per_K_mol_atoms": {"50 K": 0.2, "100 K": 1.7, "200 K": 8.0, "298 K": 14.6, "600 K": 29.5, "1000 K": 41.6}, "isochoric_heat_capacity_J_per_K_mol_atoms": {"50 K": 0.7, "100 K": 4.7, "200 K": 13.9, "298 K": 18.7, "600 K": 23.1, "1000 K": 24.3}, "isochoric_specific_heat_at_298_K_J_per_g_K": 0.835, "mean_on_site_force_constant_N_per_m": {"Mg": 186, "Zn": 163, "Fe": 196, "O": 191}, "rms_displacement_along_one_axis_at_298_K_Å": {"Mg": 0.064, "Zn": 0.066, "Fe": 0.061, "O": 0.064}, "rms_displacement_along_one_axis_at_0_K_Å": {"Mg": 0.047, "Zn": 0.039, "Fe": 0.039, "O": 0.051}, "rms_displacement_by_axis_at_298_K_Å": {"Mg": {"a": 0.064, "b": 0.065, "c": 0.064}, "Zn": {"a": 0.065, "b": 0.062, "c": 0.071}, "Fe": {"a": 0.064, "b": 0.059, "c": 0.06}, "O": {"a": 0.064, "b": 0.065, "c": 0.064}}}, "structure": {"cell": {"a": 4.205, "b": 8.451, "c": 8.458}, "sites": [["Mg", "1a", 0, 0, 0], ["Mg", "1e", 0, 0.5, 0], ["Mg", "2o", 0.5, 0.2495, 0], ["Mg", "2p", 0.5, 0.2471, 0.5], ["Mg", "2s", 0.5, 0, 0.2496], ["Mg", "2t", 0.5, 0.5, 0.2474], ["Mg", "4u", 0, 0.2499, 0.25], ["Zn", "1c", 0, 0, 0.5], ["Fe", "1g", 0, 0.5, 0.5], ["O", "1b", 0.5, 0, 0], ["O", "1d", 0.5, 0, 0.5], ["O", "1f", 0.5, 0.5, 0], ["O", "1h", 0.5, 0.5, 0.5], ["O", "2m", 0, 0.2496, 0], ["O", "2n", 0, 0.2462, 0.5], ["O", "2q", 0, 0, 0.2456], ["O", "2r", 0, 0.5, 0.2438], ["O", "4v", 0.5, 0.2503, 0.251]], "relaxed_in": "r²SCAN+U (U = 2.5 eV on Fe)", "starting_structure": "a calculated one from the Materials Project"}, "ground_state": {"method": "r²SCAN+U", "program": "dft", "energy_above_hull_meV_per_atom": 10, "magnetic_order": "antiferromagnetic"}, "notes_on_the_results": {"notes": ["The zone's boundary is listed only where a wave doubles the cell. The softest mode there has 37% of its kinetic energy on Mg, 35% on Zn and 28% on O, and moves the atoms mostly along a. Zn moves furthest.", "The spectrum has no gap wider than 6 cm⁻¹.", "The forces are those of its calculated antiferromagnetic order at 0 K.", "The remaining notes are on the crystal's structure and ground state.", "The lowest calculated mixture of competing phases rests on the fitted energy of Fe, with which that metal's compounds are usually off by 0.1 eV for each of its atoms, and seldom by over 0.3. Alloys and other metal-rich compounds of Fe are left out in r²SCAN+U, and one of them might lower the mixture.", "The electrons with a U may settle in several states, and the search for others didn't end, so a lower one may have been missed."]}, "run_times": {"this_property": ["r²SCAN+U single point, 145 runs (spin-polarised): from 41 s (64 atoms, 32 k-points) to 11 min (128 atoms, 16 k-points) on 16 vCPUs (AMD EPYC), summing to 15 h.", "PBEsol+U single point, 3 runs (64 atoms, spin-polarised): from 14 s (3×3×3 k-mesh) to 35 s (96 k-points) on 16 vCPUs (AMD EPYC), summing to 64 s.", "PBEsol+U search for the lowest filling of the orbitals (64 atoms, 4 k-points, spin-polarised, light settings): 82 s on 16 vCPUs (AMD EPYC).", "PBEsol+U relaxation (64 atoms, 3×3×3 k-mesh, spin-polarised, 5 steps): 32 s on 16 vCPUs (AMD EPYC).", "PBEsol+U single point with band energies, 2 runs (64 atoms, 96 k-points, spin-polarised): 52 s (bands at 15 k-points) and 83 s (bands at 43 k-points) on 16 vCPUs.", "PBEsol+U DFPT permittivity and Born charges with their ground state (64 atoms, 36 k-points, further k-points of its own for the field's response, spin-polarised): 5.7 min on 16 vCPUs (AMD EPYC).", "phonopy, phonon spectrum and thermal properties from given force constants (32 atoms): 6 s on 4 vCPUs (AMD EPYC).", "phonopy, phonon density of states from given force constants (32 atoms): 3 s on 4 vCPUs (AMD EPYC).", "phonopy, phonon dispersion from given force constants (32 atoms): 2 s on 4 vCPUs (AMD EPYC).", "Together these used 237 vCPU-hours."]}}